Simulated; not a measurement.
{"formula": "Cu10Zn2Sb4S13", "space_group": "I-42m", "property": "orbital make-up of the electronic states", "method": {"name": "r²SCAN, with Löwdin's projections of the states", "program": "our DFT code", "known_error": "In our tests on 61 crystals, our DFT code and VASP agreed within 0.05 eV on a centre and 1 point on a share nine times in ten, but another choice of orbitals often changes a share by 10 to 60% of itself, and typically moves a centre by 0.1 eV, or by 0.3 for an early metal's d and 0.7 for a metal's p."}, "notes": ["Our DFT code projects the states on free atoms' orbitals, made orthogonal by Löwdin's method, and our own script averages over energy, so counts and shares are approximate.", "A shell's centre is the mean energy of the middle 80% of its filled states, over all its element's atoms, and its marks are the means around their 10% and 90% points. Its count includes its share of the bonds, so a formally empty shell has one too.", "In our tests against measurement (in arXiv:1505.05245 and arXiv:2007.11150), r²SCAN put the d states of Zn and Cd 1.6 to 3.2 eV too high.", "Energies are from the valence-band top, and states are counted down to −12 eV, or −17 for Zn 3d, Sb 5s, Sb 5p and S 3p. A shell may have gaps between its marks, so its centre is a mean and needn't be a level. Weight in a distant band can pull a mark far out, and the centre too.", "The shares of the highest filled and the lowest empty state are means over any states that are degenerate with them. Those within 0.3 eV can differ, since a flatter band nearby can outweigh that state.", "These states are calculated without spin–orbit coupling, which would split Sb 5p.", "The remaining notes are on the crystal's structure and ground state.", "r²SCAN puts Cu's and Ag's filled d levels too high, so such a compound's gap is typically 0.6 to 1.1 eV too narrow, and can close."], "caution": "Some of these results are doubtful; see the notes after them.", "structure": {"cell": {"a": 10.347, "c": 10.43}, "sites": [["Cu", "4d", 0, 0.5, 0.25], ["Cu", "8f", 0.2224, 0, 0], ["Cu", "8g", 0.2554, 0, 0.5], ["Zn", "4e", 0, 0, 0.2279], ["Sb", "8i", 0.2301, 0.2301, 0.2373], ["S", "2a", 0, 0, 0], ["S", "8i", 0.119, 0.119, 0.6301], ["S", "16j", 0.1134, 0.364, 0.8843]], "relaxed_in": "r²SCAN", "starting_structure": "a calculated one from the Materials Project"}, "values": {"filled_shells": {"Cu 3d": {"electrons_per_atom": 9.7, "centre_eV": -1.96, "lower_mark_eV": -3.9, "upper_mark_eV": -0.7}, "Zn 3d": {"electrons_per_atom": 10.0, "centre_eV": -7.97, "lower_mark_eV": -8.2, "upper_mark_eV": -7.4}, "Sb 5s": {"electrons_per_atom": 1.8, "centre_eV": -9.32, "lower_mark_eV": -14.8, "upper_mark_eV": -2.9}, "Sb 5p": {"electrons_per_atom": 2.7, "centre_eV": null, "lower_mark_eV": null, "upper_mark_eV": -1.3}, "S 3p": {"electrons_per_atom": 4.8, "centre_eV": -4.16, "lower_mark_eV": -6.7, "upper_mark_eV": -0.8}}, "shares_within_0.3_eV_of_the_valence_band_top_percent": {"Cu 3d": 54, "S 3p": 38, "Sb 5p": 2, "the rest": 6}, "shares_within_0.3_eV_of_the_conduction_band_bottom_percent": {"Sb 5p": 27, "S 3p": 23, "Cu 3d": 5, "Sb 5s": 1, "the rest": 44}, "shares_of_the_highest_filled_state_percent": {"Cu 3d": 53, "S 3p": 41, "Sb 5p": 1, "the rest": 4}, "shares_of_the_lowest_empty_state_percent": {"Sb 5p": 29, "S 3p": 21, "Cu 3d": 3, "the rest": 46}}, "ground_state": {"method": "r²SCAN", "program": "our DFT code", "energy_above_hull_meV_per_atom": 57, "magnetic_order": "none"}, "notes_on_the_results": {"notes": ["Part of Sb 5p lies far down, among the s bands, which pull its lower mark down to −11.8 eV, and can pull its centre too, which comes out at −4.70 eV, so neither is given as a value.", "The rest of the states lies in shells that aren't named, such as most elements' outer s, or in no orbital, as between the atoms. At the conduction-band bottom it is so large that the named shells are a poor description. Most metals' empty p shells aren't projected on, so their neighbours' counts and shares take in part of that weight."]}, "run_times": {"this_property": ["Our DFT code, r²SCAN single point with density of states (29 atoms, 4×4×4 k-mesh, 8×8×8 k-mesh for the density of states): 3.1 min on 16 vCPUs (AMD EPYC)."]}}